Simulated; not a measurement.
{"formula": "AlP", "space_group": "F-43m", "property": "the cohesive energy, and the share of it that comes from correlation", "method": {"name": "AFQMC on cohesion, starting from the crystal as relaxed in r²SCAN", "program": "Our DFT code; VASP 6.6.1", "as_run": ["Our DFT code calculated the energy by auxiliary-field quantum Monte Carlo (AFQMC) for the structure that r²SCAN relaxed, in a supercell of 8 atoms at one k-point, with a basis made from PBEsol's orbitals. VASP carried it to the infinite crystal by the random-phase approximation (RPA) on Hartree–Fock orbitals."], "by_quantity": ["cohesive energy: AFQMC"], "in_general": "Auxiliary-field quantum Monte Carlo (AFQMC), without a constraint, in a supercell of up to 168 electrons, carried to the infinite crystal by Hartree–Fock and the random-phase approximation (RPA). It leaves out vibrations and spin–orbit coupling. Our DFT code does the random walk, with harder atomic datasets than a ground state's, at their own cutoff. VASP gives Hartree–Fock and the RPA. Our own scripts choose the supercells, extrapolate in the basis and the k-mesh, and add the parts.", "caveats": ["The error is judged from tests against measurements, the walk's noise and the supercell's shape."]}, "notes": ["Our DFT code calculated the energy by auxiliary-field quantum Monte Carlo (AFQMC) for the structure that r²SCAN relaxed, in a supercell of 8 atoms at one k-point, with a basis made from PBEsol's orbitals. VASP carried it to the infinite crystal by the random-phase approximation (RPA) on Hartree–Fock orbitals.", "The error is judged from tests against measurements, the walk's noise and the supercell's shape. Much of it cancels between two forms of one formula, whose corrections have differed by about 0.02 eV per atom in our runs. The walk had 104 orbitals, and was carried to a complete basis by walking with more for each electron in a cell of 2 atoms."], "caution": "Some of these results are doubtful; see the notes after them.", "values": {"cohesive_energy_by_AFQMC_in_eV_per_atom": 4.32, "correction_by_AFQMC_to_the_cohesive_energy_in_eV_per_atom": 0.09, "share_of_the_cohesive_energy_that_comes_from_correlation_in_%": 38}, "structure": {"cell": {"a": 5.479}, "sites": [["Al", "4a", 0, 0, 0], ["P", "4c", 0.25, 0.25, 0.25]], "relaxed_in": "r²SCAN", "starting_structure": "a measured one from the Crystallography Open Database"}, "notes_on_the_results": {"notes": ["Cohesive energy by AFQMC: 4.32 ± 0.06 eV per atom, from free atoms that are calculated in the same way, without zero-point motion.", "r²SCAN itself gives 4.23 eV per atom, so the correction by AFQMC is 0.09 ± 0.06.", "That correction is under twice its error, so it doesn't quite settle whether the two methods disagree.", "On the same structure, Hartree–Fock gives 2.68 eV per atom, and with the RPA's correlation on its orbitals it gives 3.96. The walk adds 0.36 to that, since the RPA overstates the free atoms' correlation more than the crystal's. So correlation gives 38 ± 1% of the cohesive energy."], "on_the_method": {"uncertainty_of_the_calculation": {"cohesive energy": "0.06 eV per atom"}}}, "run_times": {"this_calculation": ["Our DFT code, PBEsol ground state (2 atoms, 80 k-points): 3 s on 4 vCPUs (Intel Xeon).", "Our DFT code, free-projection AFQMC energy with its PBEsol orbitals, 4 runs (1 k-point): from 18 s (2 atoms, 8 correlated electrons, 26 orbitals, statistical error of 0.8 meV per atom) to 4.2 min (8 atoms, 32 correlated electrons, 104 orbitals, statistical error of 1.0 meV per atom) on 16 vCPUs (Intel Xeon), summing to 6.5 min."]}}